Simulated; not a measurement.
{"formula": "Cu3NbS4", "space_group": "P-43m", "property": "the band gap in LAK, TASK, mTASK or HLE17, semilocal stand-ins for a hybrid", "method": {"name": "a meta-GGA made for gaps, starting from the crystal as relaxed in r²SCAN", "program": "VASP 6.6.1", "settings": {"functional": "TASK"}, "run_in": "TASK", "in_general": "Each meta-GGA is self-consistent on the ground state's structure and magnetic order, without spin–orbit coupling. Against measured gaps, our mean signed errors for s–p semiconductors and for insulators over 4.5 eV were: TASK +0.1 and −0.5 eV, mTASK +0.4 and +0.5, LAK −0.2 and −2.4, HLE17 −0.3 and −1.7, and r²SCAN −0.6 and −2.5. All were low for oxides with empty d shells, and TASK averaged −0.7 in oxides and fluorides. VASP gives the levels, and our own scripts find the band edges. Any check in GPAW calls Libxc through a wrapper of our own for LAK and HLE17, and makes some of its PAW files afresh."}, "values": {"band_gap_in_TASK_in_eV": 2.06, "excess_of_the_least_direct_gap_over_the_band_gap_in_TASK_in_eV": 0.34}, "structure": {"cell": {"a": 5.485}, "sites": [["Cu", "3c", 0, 0.5, 0.5], ["Nb", "1b", 0.5, 0.5, 0.5], ["S", "4e", 0.2568, 0.2568, 0.2568]], "relaxed_in": "r²SCAN", "starting_structure": "a measured one from the Crystallography Open Database"}, "notes_on_the_results": {"notes": ["Band gap in TASK, by VASP, on the structure that r²SCAN gave: 2.06 eV, indirect, from R to X. The least direct gap is 2.40 eV, at a point near k = (0.5, 0.5, 0.33). Here k is in the reciprocal axes of the conventional cell.", "Band gap in r²SCAN itself, by our DFT code in the ground state: 1.83 eV, indirect, from R to X."]}, "run_times": {"this_calculation": ["VASP, TASK ground state and band-edge search (8 atoms, 54 k-points): 2.9 min on 16 vCPUs (AMD EPYC)."]}}